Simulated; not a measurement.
{"material": "amorphous SiO₂/largely crystalline HfO₂ with an oxide layer of 75% La and 25% Li", "family": "dipole layers between amorphous silica and largely crystalline hafnia", "design": {"dopant": "La", "codopant": "Li", "share": 25}, "added_cations_1e14_per_cm2": {"La": 5.44, "Li": 1.81}, "method": "Learned potentials made this structure. NEP89 quenched the two films, and PET-MAD relaxed them, and then, with every mass set to 25 u, melted the middle of the stack at 5000 K, held it at 3200 K for 4.5 ps, cooled it to 1400 K in 9 ps and then to 100 K, and relaxed it. r²SCAN at 500 eV (PAW, Γ point, dipole correction) then relaxed it for up to 12 steps, towards 0.12 eV/Å. Atoms tagged 0 stayed where the potentials put them, and those tagged 2 moved as one body. The undoped stacks' and crystalline oxides' values were calculated beforehand in the DFT code, with the same PAW files. A threshold shift is the vacuum step of a blank, which is the same stack with a layer of HfO₂, less this stack's.", "check_against_measurements": "This method missed its check: for six elements, differences between mean shifts were 0.32 V off, where 0.25 was allowed and predicting no change gives 0.44. That supports a large change's direction, and not its size. The other quantities are unchecked. No measured shift was compared for Li.", "limits": "There is no silicon channel, gate metal or fixed charge, and the layer was put at the interface by hand. The potentials have no explicit long-range electrostatics. PET-MAD's energies favour large dipoles more than r²SCAN's do, so it probably exaggerates differences between layers. The slab's free faces can set its gap. The melt's height is fixed by an assumed volume for each oxide, which the added thickness mostly repeats.", "note": "This is one small glass. Its step scatters from glass to glass by 0.6 to 1.2 V, depending on the layer, so only the mean of many is a prediction. A state's shares are as the DFT code divides it among the atoms, and another division would give other shares.", "zero_of_the_shifts": "The blank only adds HfO₂ to HfO₂, which should shift nothing, yet its vacuum step lies 0.26 ± 0.05 V from that of the stack with no layer, for an unknown cause. So the zero of these shifts is unsure by about that much, and those from the blank were mostly more negative than the measured ones.", "threshold_shift_of_all_cells_V": {"mean": -0.738, "standard_error": 0.068, "cells": 127, "mean_from_the_stack_with_no_layer": -0.471}, "r2SCAN": {"vacuum_step_hafnia_less_silica_eV": 0.799, "slab_gap_eV": 3.83, "highest_filled_state_shares": {"Si": 0.0, "O": 0.95, "Hf": 0.04, "La": 0.0, "Li": 0.0}, "lowest_empty_state_shares": {"Si": 0.01, "O": 0.39, "Hf": 0.18, "La": 0.42, "Li": 0.0}, "threshold_shift_V": -1.195, "largest_force_left_eV_per_angstrom": 0.084, "dopants": {"La": {"effective_coordination_number": 5.38, "oxygen_bond_angstrom": 2.44, "share_of_its_oxygens_on_Si": 0.43, "share_of_its_oxygens_on_Hf": 0.73}, "Li": {"effective_coordination_number": 2.62, "oxygen_bond_angstrom": 1.997, "share_of_its_oxygens_on_Si": 0.83, "share_of_its_oxygens_on_Hf": 0.17}}, "Si_O_Si_bridges": 41, "oxygens_on_one_Si": 14, "O_O_bonds": 0}, "structure_from_the_learned_potentials": {"cell_angstrom": [10.5, 10.5, 30.0], "elements": "Si O O Si Si Si Si O O Si Si O Si O O O O O O Si O O Si O O O O Si O Si O Si O O O O O O Si O O O Si O Si O Si Si O Si O Si Si O O Si O O O O O O O Si O Si O O O O O O O O O O Hf O O O O O O Hf Hf O Hf Hf Hf Hf O Hf O O Hf Hf Hf O O O O O O Hf Hf O O O O O O O Hf O O Hf O O O O O Hf O Hf O O O O O O O Hf O Hf O Hf Hf O O O Hf O Hf Hf O O La La La La La O Li O O O O O La O O Li", "tags": "111001111100101010001101100110101000101010111000011100101001101101110101111211211211111112111211211121221121112122111221211122121221121121112211111111111111111111", "positions_angstrom": [[4.806, 2.138, 10.899], [3.357, 4.763, 10.51], [3.98, 7.141, 10.896], [3.596, 3.694, 6.546], [5.059, 10.08, 8.365], [2.52, 4.878, 14.125], [10.367, 0.404, 13.306], [4.262, 9.368, 9.571], [7.738, 4.017, 10.686], [9.858, 6.72, 10.691], [6.963, 6.134, 8.133], [6.933, 4.547, 8.423], [9.386, 9.712, 10.73], [4.485, 0.013, 5.155], [6.236, 4.221, 15.069], [4.47, 0.942, 7.669], [5.016, 2.853, 12.291], [0.477, 1.61, 7.812], [4.698, 9.013, 7.218], [1.615, 8.083, 7.004], [10.489, 1.935, 12.731], [10.093, 5.864, 9.312], [4.222, 6.594, 6.498], [5.762, 2.705, 9.723], [7.915, 10.282, 11.013], [10.227, 4.294, 7.155], [6.672, 10.283, 8.532], [4.274, 8.729, 11.059], [5.329, 0.617, 10.89], [5.058, 1.201, 6.152], [3.344, 3.759, 14.915], [3.952, 9.093, 5.754], [10.068, 0.152, 9.642], [4.401, 7.62, 5.218], [2.312, 8.982, 5.795], [0.42, 6.954, 6.932], [6.362, 4.005, 20.569], [8.428, 6.353, 7.43], [3.044, 3.623, 9.39], [5.656, 6.439, 7.241], [1.258, 4.16, 13.306], [4.059, 3.789, 8.093], [8.716, 7.959, 15.5], [3.416, 5.618, 12.938], [7.177, 3.267, 9.308], [4.502, 2.638, 5.701], [7.608, 0.792, 7.633], [0.862, 3.185, 7.63], [8.03, 2.126, 8.504], [7.241, 5.616, 10.912], [9.441, 8.207, 10.203], [0.208, 3.05, 13.946], [9.959, 5.845, 7.671], [2.048, 3.235, 6.529], [9.249, 3.579, 14.422], [10.395, 0.1, 8.066], [6.927, 6.652, 9.672], [1.39, 3.783, 9.056], [3.802, 5.15, 5.897], [8.533, 6.677, 16.455], [0.67, 6.629, 11.586], [8.996, 0.065, 7.204], [9.049, 0.388, 14.235], [4.226, 5.699, 11.534], [0.916, 9.347, 7.805], [6.446, 10.259, 11.656], [3.319, 2.244, 10.204], [8.266, 9.324, 16.368], [6.688, 1.162, 6.317], [8.576, 6.196, 11.605], [2.917, 7.122, 7.413], [5.841, 5.465, 11.742], [3.629, 7.611, 21.333], [10.247, 5.458, 19.881], [1.941, 6.138, 14.944], [6.864, 0.261, 24.845], [2.743, 1.977, 19.03], [9.454, 2.83, 19.959], [8.794, 6.038, 23.205], [4.109, 1.872, 17.18], [1.539, 3.476, 20.205], [10.058, 3.997, 22.464], [1.439, 0.933, 20.532], [3.384, 8.796, 19.774], [3.009, 5.71, 18.373], [9.103, 3.758, 17.523], [7.198, 10.249, 20.002], [7.584, 3.301, 19.139], [0.22, 2.377, 21.481], [5.392, 5.838, 23.714], [4.382, 5.631, 16.948], [5.708, 2.335, 21.773], [6.978, 8.277, 20.607], [3.704, 9.429, 23.673], [0.31, 3.991, 18.578], [10.446, 5.909, 21.889], [7.73, 7.616, 22.499], [2.717, 7.691, 17.899], [9.304, 9.978, 20.041], [9.361, 7.524, 21.126], [6.776, 4.839, 24.689], [2.461, 3.771, 17.945], [0.496, 7.538, 22.969], [5.624, 9.88, 23.654], [5.829, 5.993, 20.13], [0.743, 1.697, 18.055], [7.538, 2.704, 22.755], [0.959, 5.849, 17.656], [10.243, 9.781, 12.108], [6.346, 6.162, 22.01], [2.116, 2.501, 22.59], [1.319, 8.763, 20.161], [2.868, 0.572, 22.417], [6.19, 7.908, 23.825], [6.217, 3.141, 17.654], [6.039, 1.032, 17.375], [3.898, 5.138, 20.046], [6.509, 0.293, 22.038], [4.75, 4.124, 22.692], [2.693, 8.693, 15.531], [3.637, 6.569, 24.217], [3.026, 4.062, 21.678], [7.36, 5.587, 18.936], [1.25, 7.525, 16.412], [8.672, 9.295, 23.116], [10.016, 0.829, 22.56], [10.268, 7.954, 14.962], [9.029, 2.425, 24.794], [2.65, 10.442, 18.33], [1.965, 5.664, 22.182], [4.584, 1.315, 23.241], [0.596, 10.235, 18.96], [0.207, 8.889, 17.53], [8.306, 0.953, 23.675], [3.949, 2.463, 20.571], [10.337, 9.248, 21.9], [8.43, 4.08, 23.89], [3.893, 10.317, 20.876], [6.471, 1.657, 19.982], [7.927, 1.065, 18.209], [2.587, 7.696, 22.972], [1.583, 9.628, 22.721], [7.139, 10.083, 14.772], [4.812, 3.817, 16.315], [5.811, 8.781, 11.677], [7.573, 8.143, 14.323], [9.046, 7.177, 18.781], [4.922, 8.035, 16.784], [9.341, 1.621, 16.427], [2.594, 0.557, 15.762], [7.027, 2.965, 13.464], [3.206, 9.318, 12.074], [8.389, 4.829, 15.987], [5.358, 10.118, 15.829], [6.564, 0.484, 13.081], [0.869, 2.276, 15.206], [5.829, 9.841, 18.518], [7.067, 1.499, 15.631], [1.647, 8.146, 13.175], [4.813, 7.352, 18.971], [1.194, 10.378, 14.032], [1.359, 4.877, 11.416]]}, "structure_after_r2SCAN": {"cell_angstrom": [10.5, 10.5, 30.0], "elements": "Si O O Si Si Si Si O O Si Si O Si O O O O O O Si O O Si O O O O Si O Si O Si O O O O O O Si O O O Si O Si O Si Si O Si O Si Si O O Si O O O O O O O Si O Si O O O O O O O O O O Hf O O O O O O Hf Hf O Hf Hf Hf Hf O Hf O O Hf Hf Hf O O O O O O Hf Hf O O O O O O O Hf O O Hf O O O O O Hf O Hf O O O O O O O Hf O Hf O Hf Hf O O O Hf O Hf Hf O O La La La La La O Li O O O O O La O O Li", "tags": "111001111100101010001101100110101000101010111000011100101001101101110101111211211211111112111211211121221121112122111221211122121221121121112211111111111111111111", "positions_angstrom": [[4.862, 2.192, 10.993], [3.401, 4.795, 10.524], [4.156, 7.128, 10.84], [3.596, 3.694, 6.546], [5.059, 10.08, 8.365], [2.734, 5.02, 14.289], [10.528, 0.558, 13.395], [4.311, 9.419, 9.619], [7.831, 4.033, 10.65], [9.939, 6.771, 10.731], [6.963, 6.134, 8.133], [6.933, 4.547, 8.423], [9.444, 9.804, 10.828], [4.485, 0.013, 5.155], [6.354, 4.264, 15.321], [4.47, 0.942, 7.669], [5.111, 2.928, 12.369], [0.477, 1.61, 7.812], [4.698, 9.013, 7.218], [1.615, 8.083, 7.004], [10.766, 2.092, 12.874], [10.13, 5.957, 9.311], [4.222, 6.594, 6.498], [5.8, 2.717, 9.776], [7.974, 10.378, 11.139], [10.227, 4.294, 7.155], [6.672, 10.283, 8.532], [4.367, 8.716, 11.091], [5.366, 0.665, 11.034], [5.058, 1.201, 6.152], [3.549, 3.931, 15.119], [3.952, 9.093, 5.754], [10.063, 0.169, 9.638], [4.401, 7.62, 5.218], [2.312, 8.982, 5.795], [0.42, 6.954, 6.932], [6.646, 4.1, 20.856], [8.428, 6.353, 7.43], [3.052, 3.638, 9.422], [5.656, 6.439, 7.241], [1.405, 4.333, 13.56], [4.059, 3.789, 8.093], [8.951, 8.15, 15.804], [3.522, 5.653, 12.955], [7.203, 3.276, 9.321], [4.502, 2.638, 5.701], [7.608, 0.792, 7.633], [0.862, 3.185, 7.63], [8.03, 2.126, 8.504], [7.326, 5.618, 10.903], [9.49, 8.281, 10.353], [0.38, 3.171, 14.131], [9.959, 5.845, 7.671], [2.048, 3.235, 6.529], [9.4, 3.658, 14.581], [10.395, 0.1, 8.066], [6.981, 6.656, 9.67], [1.39, 3.783, 9.056], [3.802, 5.15, 5.897], [8.656, 6.94, 16.827], [0.744, 6.702, 11.644], [8.996, 0.065, 7.204], [9.162, 0.61, 14.251], [4.327, 5.705, 11.54], [0.916, 9.347, 7.805], [6.497, 10.319, 11.79], [3.372, 2.292, 10.276], [8.648, 9.638, 16.492], [6.688, 1.162, 6.317], [8.652, 6.196, 11.609], [2.917, 7.122, 7.413], [5.941, 5.464, 11.755], [3.883, 7.718, 21.609], [10.605, 5.562, 20.168], [2.248, 6.342, 15.073], [7.154, 0.346, 25.144], [3.028, 2.047, 19.347], [9.738, 2.954, 20.228], [9.084, 6.122, 23.504], [4.331, 1.913, 17.351], [1.828, 3.541, 20.476], [10.348, 4.082, 22.762], [1.695, 1.031, 20.791], [3.642, 8.897, 20.05], [3.299, 5.824, 18.692], [9.382, 3.873, 17.778], [7.449, 10.335, 20.292], [7.843, 3.388, 19.395], [0.495, 2.47, 21.774], [5.681, 5.922, 24.013], [4.626, 5.728, 17.229], [6.005, 2.436, 22.078], [7.27, 8.347, 20.869], [3.994, 9.514, 23.972], [0.593, 4.08, 18.848], [10.742, 5.994, 22.201], [8.02, 7.7, 22.797], [2.964, 7.79, 18.178], [9.554, 10.07, 20.298], [9.654, 7.608, 21.446], [7.066, 4.924, 24.987], [2.817, 3.859, 18.246], [0.786, 7.623, 23.268], [5.914, 9.965, 23.953], [6.127, 6.075, 20.425], [1.009, 1.764, 18.254], [7.828, 2.789, 23.054], [1.249, 5.913, 17.87], [10.371, 9.969, 12.158], [6.631, 6.255, 22.303], [2.406, 2.585, 22.888], [1.561, 8.873, 20.434], [3.158, 0.657, 22.716], [6.479, 7.993, 24.124], [6.403, 3.231, 17.94], [6.285, 1.115, 17.584], [4.197, 5.221, 20.353], [6.799, 0.378, 22.336], [5.04, 4.209, 22.99], [2.894, 8.86, 15.812], [3.927, 6.654, 24.515], [3.318, 4.15, 21.972], [7.673, 5.666, 19.238], [1.522, 7.622, 16.675], [8.962, 9.38, 23.415], [10.306, 0.914, 22.859], [10.487, 7.985, 15.248], [9.318, 2.509, 25.093], [2.909, 10.526, 18.638], [2.254, 5.748, 22.481], [4.874, 1.4, 23.54], [0.838, 10.342, 19.227], [0.476, 8.977, 17.792], [8.596, 1.038, 23.974], [4.241, 2.535, 20.865], [10.631, 9.338, 22.207], [8.72, 4.165, 24.188], [4.167, 10.413, 21.153], [6.813, 1.759, 20.316], [8.152, 1.219, 18.428], [2.877, 7.781, 23.271], [1.872, 9.712, 23.02], [7.357, 10.207, 14.928], [4.946, 3.886, 16.614], [5.895, 8.824, 11.721], [7.787, 8.256, 14.632], [9.358, 7.282, 19.128], [5.15, 8.13, 17.041], [9.542, 1.743, 16.62], [2.707, 0.665, 16.036], [7.116, 3.052, 13.701], [3.269, 9.215, 12.119], [8.57, 5.029, 16.363], [5.656, 10.166, 16.082], [6.598, 0.492, 13.244], [1.049, 2.39, 15.386], [6.094, 9.953, 18.786], [7.264, 1.614, 15.816], [1.685, 8.223, 13.343], [5.057, 7.414, 19.243], [1.29, 10.448, 14.183], [1.559, 5.024, 11.711]]}, "run_times": ["melt and quench of 2 cells with the learned potential PET-MAD, 64 runs (162 atoms): 2,010 to 5,324 s each on 4 vCPUs (AMD EPYC, Intel Xeon).", "r²SCAN relaxation, 127 runs (162 atoms): 122 to 1,111 s each on 16 vCPUs (AMD EPYC, Intel Xeon).", "HSE06 single point, 4 runs (162 atoms): 418 to 564 s each on 16 vCPUs (AMD EPYC)."]}